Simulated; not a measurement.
{"title": "H* + H* → H₂(g), at the two atoms of one dimer (Ge–H and Ge–H) on H-covered Si₀.₇₅Ge₀.₂₅(001)-2×1, strained to the lattice of Si (−1.0%)", "sort": "recombinative desorption", "process": "epitaxy on Si₀.₇₅Ge₀.₂₅ from the vapour, or its doping, pretreatment or contamination", "equation": "H* + H* → H₂(g)", "surface": "H-covered Si₀.₇₅Ge₀.₂₅(001)-2×1, strained to the lattice of Si (−1.0%): rows of dimers, eight to a cell. Each dangling bond bears H. The site is the two atoms of one dimer (Ge and Ge), which each bear H. In the equation, * marks a group on the surface.", "series": [{"series": "recombinative desorption, as the crystal changes (reaction: H* + H* → H₂(g); face: (001)-2×1; cover of the other sites: H; strain: that of growth on Si; at the two atoms of one dimer (Ge–H and Ge–H))", "what_changes": "the crystal", "here": "Si₀.₇₅Ge₀.₂₅"}, {"series": "recombinative desorption, as the site's atoms change (reaction: H* + H* → H₂(g); crystal: Si₀.₇₅Ge₀.₂₅; face: (001)-2×1; cover of the other sites: H; site: the two atoms of one dimer; strain: that of growth on Si)", "what_changes": "the site's atoms", "here": "at the two atoms of one dimer (Ge–H and Ge–H)"}, {"series": "recombinative desorption, as the cover of the other sites changes (reaction: H* + H* → H₂(g); crystal: Si₀.₇₅Ge₀.₂₅; face: (001)-2×1; strain: that of growth on Si; at the two atoms of one dimer (Ge–H and Ge–H))", "what_changes": "the cover of the other sites", "here": "H"}, {"series": "recombinative desorption, as the reaction changes (crystal: Si₀.₇₅Ge₀.₂₅; face: (001)-2×1; cover of the other sites: H; site: the two atoms of one dimer; site's atoms: Ge and Ge; strain: that of growth on Si)", "what_changes": "the reaction", "here": "H* + H* → H₂(g), at the two atoms of one dimer (Ge–H and Ge–H)"}, {"series": "recombinative desorption, as the site changes (reaction: H* + H* → H₂(g); crystal: Si₀.₇₅Ge₀.₂₅; face: (001)-2×1; cover of the other sites: H; site's atoms: Ge and Ge; strain: that of growth on Si)", "what_changes": "the site", "here": "at the two atoms of one dimer (Ge–H and Ge–H)"}], "method": {"slab": "The slab has 7 atomic layers, and was built, before its strain, at the weighted mean of the r²SCAN+rVV10 lattice constants of Si and Ge. Its atoms are in one fixed random arrangement, apart from the site's, and other arrangements would give other values. Its lowest two layers are held, as is the underside's ending of H. The top's reconstruction and cover were chosen, and weren't tested against others. For this record DFT relaxed all but the 64 held atoms of the slab's 160 (Ge₂₉Si₈₃H₄₈), in a periodic cell of 15.37 by 15.37 Å at 90° (2.36 nm²) that is 25 Å high.", "dft": "Plane-wave PAW DFT in our DFT code, with a cutoff of 510 eV (around which the plane waves fade out), the single k-point (0.25, 0.25), Gaussian smearing of 0.02 eV and a dipole correction. Each gas is one molecule in a box, at the same cutoff. Structures were converged on r²SCAN+rVV10's own forces, to 0.03 eV/Å unless a doubt says otherwise, by our optimiser, in which a learned potential only chooses the next point. Each energy is then a single point with a search for lower electronic states, magnetic ones included. The values in HSE06-D3(BJ), rev-vdW-DF2, RPBE and ωB97M-V are such single points on r²SCAN+rVV10's structures, and not those methods' own minima or saddles. RPBE has no dispersion term, so can put a state that dispersion binds, as it does a large adsorbed molecule, far too high.", "search": "Paths were searched with the potential PET-MAD (PET-MAD-S 1.6, learned from r²SCAN without spin), with D3(BJ) added. From 3 choices of reacting atoms it relaxed 190 poses with the bonds half made, tried to climb from 3 of them to saddles, and drove the bonds from 20 other starts, and found 23 paths, repeats included. 5 of the lowest paths were then tried in DFT. The record gives one that runs downhill from the gas if there is one, and otherwise the lowest, preferring those without side reactions. Each saddle has a negative curvature in DFT, and was followed down on both sides. A lower path, or another reaction altogether, may exist.", "clusters": "A value “on a cluster” is the slab's in ωB97M-V, plus the named method's less ωB97M-V's on H14Ge3Si6, which is cut from each structure around the reacting atoms, with H on its 12 cut bonds. A gas is its own cluster. Those runs are our DFT code's, all-electron and scalar-relativistic, with the functionals in x2c-TZVPPall with added diffuse functions, and with no counterpoise correction. CCSD(T) is on restricted Hartree–Fock orbitals, with a frozen core and frozen natural orbitals, in x2c-TZVPPall, and MP2 adds the step to x2c-QZVPPall with diffuse functions, without extrapolating. Whatever the cluster leaves out, such as most of a molecule's binding by dispersion, stays the hybrid's. As a test of the cut, the change from r²SCAN+rVV10 to ωB97M-V in the barrier differs by 0.04 eV between cluster and slab, or 2% of that value.", "zero_point_terms": "They are harmonic, from the vibrations of 8 atoms at and around the reacting bonds, with all the others held. Each is for r²SCAN+rVV10's own states, and needn't suit a method whose value is between others."}, "known_errors": ["This sort of step missed our check against measurements. Against 6 measured barriers to the desorption of H₂ from Si, Ge and diamond, and of HCl and HBr from Ge, with zero-point terms added and the lowest of our mechanisms for each, r²SCAN+rVV10 was off by 0.33 eV on average (15% of their mean size), and too high in 4. On the same structures the error was 0.34 eV (15%) in HSE06-D3(BJ), 0.43 eV (19%) in rev-vdW-DF2, 0.49 eV (21%) in RPBE. Of 8 differences over 0.3 eV between those cases, r²SCAN+rVV10 had the right sign in 8, and was off by 0.63 eV (39%) on average. Most of the references rest on desorption peaks with an assumed prefactor, and are uncertain by about 15%. The largest misses, on diamond, are each for one mechanism. ", "In 94 random steps of this kind, a second search with two to four times the tries found a path more than 0.1 eV lower, or one with no barrier, in 6, where barriers averaged 1.0 eV. Six slower ones hadn't ended, and neither search can find a mechanism that wasn't among its routes.", "On our structures, mostly of non-metals, VASP's single points repeated 133 of r²SCAN+rVV10's barriers to 0.008 eV on average (1% of their mean size), and 159 reaction energies to 0.012 eV (1%). A finer k-mesh moved such values by under 0.01 eV on average (under 1%), and by 0.17 eV at most.", "Energies are electronic ones, extrapolated to no smearing, with no zero-point, thermal or entropy terms and no spin–orbit coupling. They hold for this slab and coverage, and the slab's size wasn't varied for this case."], "reacting_bonds": {"site_and_mechanism": "the two groups join and leave", "bonds_to_form": ["H159–H160"], "bonds_to_break": ["Ge11–H159", "Ge12–H160"], "pairs_that_the_search_drew_together": ["Ge12–H159"]}, "outcome": "One saddle was found on the path.", "values": [{"quantity": "barrier", "definition": "The energy of the saddle less that of the surface before the step.", "eV": {"r²SCAN+rVV10": 2.27, "CCSD(T) on a cluster": 2.52, "HSE06-D3(BJ)": 2.28, "rev-vdW-DF2": 2.01, "RPBE": 2.05, "ωB97M-V": 2.56}, "agreement": "The slab's 4 methods with dispersion span 0.55 eV, or 24% of r²SCAN+rVV10's value.", "zero_point_term_to_add_eV": {"r²SCAN+rVV10": -0.11}}, {"quantity": "reverse barrier", "definition": "The energy of the saddle less that of the path's end.", "eV": {"r²SCAN+rVV10": 0.83, "CCSD(T) on a cluster": 1.01, "HSE06-D3(BJ)": 0.88, "rev-vdW-DF2": 0.97, "RPBE": 1.06, "ωB97M-V": 1.01}, "agreement": "The slab's 4 methods with dispersion span 0.18 eV, or 22% of r²SCAN+rVV10's value.", "zero_point_term_to_add_eV": {"r²SCAN+rVV10": -0.02}}, {"quantity": "reaction energy", "definition": "The energy of the products apart less that of the surface before the step. It's negative where the step releases energy. The surface after is the lowest of 3 relaxed forms.", "eV": {"r²SCAN+rVV10": 1.49, "CCSD(T) on a cluster": 1.56, "HSE06-D3(BJ)": 1.49, "rev-vdW-DF2": 1.11, "RPBE": 0.98, "ωB97M-V": 1.65}, "agreement": "The slab's 4 methods with dispersion agree on the sign, and span 0.54 eV, or 36% of r²SCAN+rVV10's value. RPBE, without dispersion, has the same sign as r²SCAN+rVV10.", "zero_point_term_to_add_eV": {"r²SCAN+rVV10": -0.14}}, {"quantity": "reaction energy before anything leaves", "definition": "The energy of the path's end less that of the surface before the step.", "eV": {"r²SCAN+rVV10": 1.44, "CCSD(T) on a cluster": 1.51, "HSE06-D3(BJ)": 1.4, "rev-vdW-DF2": 1.05, "RPBE": 0.99, "ωB97M-V": 1.56}, "agreement": "The slab's 4 methods with dispersion agree on the sign, and span 0.51 eV, or 35% of r²SCAN+rVV10's value. RPBE, without dispersion, has the same sign as r²SCAN+rVV10.", "zero_point_term_to_add_eV": {"r²SCAN+rVV10": -0.09}}, {"quantity": "desorption energy of what leaves", "definition": "The energy of the products apart less that of the path's end. It includes the surface's relaxation afterwards, and no barrier to it was searched for.", "eV": {"r²SCAN+rVV10": 0.06, "CCSD(T) on a cluster": 0.05, "HSE06-D3(BJ)": 0.09, "rev-vdW-DF2": 0.07, "RPBE": -0.01, "ωB97M-V": 0.09}, "agreement": "The slab's 4 methods with dispersion agree on the sign, and span 0.03 eV.", "zero_point_term_to_add_eV": {"r²SCAN+rVV10": -0.05}}], "rate_constants": {"about": "log₁₀ of rates in s⁻¹ over one saddle at one site, by harmonic transition-state theory. Each takes its method's energies, and r²SCAN+rVV10's quantum vibrations of the atoms that the zero-point terms cover, with those under 50 cm⁻¹ raised to that. The spread is that of the methods with dispersion. It isn't the whole error, since tunnelling, other paths, anharmonic motion and the other atoms' entropy are left out. None is given where a barrier is too low for the theory, or from a molecule that the method binds by under 3kT. They haven't been checked against measurements, and aren't rates of growth or etching.", "tables": [{"of": "From the surface before the step over the saddle.", "rates": [{"celsius": 400, "log10_per_second": {"r²SCAN+rVV10": -2.8, "CCSD(T) on a cluster": -4.7, "HSE06-D3(BJ)": -2.9, "rev-vdW-DF2": -0.9, "RPBE": -1.2, "ωB97M-V": -5.0}, "spread_in_decades": 4.1}, {"celsius": 600, "log10_per_second": {"r²SCAN+rVV10": 1.0, "CCSD(T) on a cluster": -0.5, "HSE06-D3(BJ)": 0.9, "rev-vdW-DF2": 2.5, "RPBE": 2.2, "ωB97M-V": -0.7}, "spread_in_decades": 3.2}, {"celsius": 800, "log10_per_second": {"r²SCAN+rVV10": 3.4, "CCSD(T) on a cluster": 2.2, "HSE06-D3(BJ)": 3.3, "rev-vdW-DF2": 4.6, "RPBE": 4.4, "ωB97M-V": 2.0}, "spread_in_decades": 2.6}, {"celsius": 1000, "log10_per_second": {"r²SCAN+rVV10": 5.0, "CCSD(T) on a cluster": 4.0, "HSE06-D3(BJ)": 5.0, "rev-vdW-DF2": 6.0, "RPBE": 5.9, "ωB97M-V": 3.8}, "spread_in_decades": 2.2}]}]}, "states": {"about": "All of these are r²SCAN+rVV10's, unless a key names another method. An atom's number is its place in the cell, and a bonded neighbour is any atom within about 1.3 times the sum of the covalent radii, which at a saddle can be a mere contact. Energies count from the surface before the step, with any arriving gas far away. An imaginary wavenumber is from DFT's curvature along a direction that the optimiser's model gave, so its size is a lower limit. Stiff vibrations are the harmonic ones above 1300 cm⁻¹, of the atoms around the reacting bonds alone. Bader's charges are left out where their basins were doubtful, and on a slab with covalent bonds between like atoms, where their signs can mislead. Löwdin's are on another scale, and are too positive by the electrons that their orbitals miss, as their mean shows. A slab's gap and edges are those of the whole thin slab at its k-points, surface states and underside included, so they aren't the material's own. Those points omit Γ, so they can overstate even the slab's gap, and serve only to compare states. Where a molecule has no bound empty level, its LUMO is a state of its box. The dipole is the whole cell's, and is positive where its positive end is on top.", "in_order": [{"state": "the surface before the step", "is": "a minimum", "energy_eV": 0.0, "lengths_Å": {"H159–H160": 3.63, "Ge11–H159": 1.54, "Ge12–H160": 1.54, "Ge12–H159": 3.38}, "stiff_vibrations_per_cm": [2062, 2068], "bonded_neighbours_Å": {"Ge11": "H159 1.54, Si27 2.38, Ge23 2.42, Ge12 2.48", "Ge12": "H160 1.54, Si24 2.39, Si28 2.39, Ge11 2.48", "H159": "Ge11 1.54", "H160": "Ge12 1.54"}, "loewdin_charges_e": {"Ge11": 0.08, "Ge12": 0.05, "H159": -0.01, "H160": -0.01, "mean of all atoms": 0.04}, "gap_eV": {"r²SCAN+rVV10": 1.97, "HSE06-D3(BJ)": 2.42}, "band_edges_from_the_vacuum_eV": {"r²SCAN+rVV10": {"highest_filled": -5.22, "lowest_empty": -3.25}, "HSE06-D3(BJ)": {"highest_filled": -5.45, "lowest_empty": -3.03}}, "dipole_e_Å": 0.23}, {"state": "the path's start", "is": "a minimum", "energy_eV": 0.0, "lengths_Å": {"H159–H160": 3.64, "Ge11–H159": 1.54, "Ge12–H160": 1.54, "Ge12–H159": 3.38}}, {"state": "the saddle", "is": "a saddle", "energy_eV": 2.27, "lengths_Å": {"H159–H160": 1.04, "Ge11–H159": 2.02, "Ge12–H160": 1.72, "Ge12–H159": 1.81}, "angles_deg": {"Ge11–H159–H160": 154, "Ge12–H160–H159": 77}, "imaginary_wavenumber_per_cm": 1149, "stiff_vibrations_per_cm": [1626], "bonded_neighbours_Å": {"Ge11": "Si27 2.43, Ge23 2.48, Ge12 2.61", "Ge12": "H160 1.72, H159 1.81, Si28 2.38, Si24 2.38, Ge11 2.61", "H159": "Ge12 1.81", "H160": "Ge12 1.72"}, "loewdin_charges_e": {"Ge11": -0.18, "Ge12": 0.12, "H159": 0.14, "H160": 0.03, "mean of all atoms": 0.04}, "gap_eV": {"r²SCAN+rVV10": 1.9, "HSE06-D3(BJ)": 2.31}, "dipole_e_Å": 0.23}, {"state": "the path's end", "is": "a minimum", "energy_eV": 1.44, "lengths_Å": {"H159–H160": 0.75, "Ge11–H159": 4.17, "Ge12–H160": 3.02, "Ge12–H159": 2.99}, "stiff_vibrations_per_cm": [4367], "bonded_neighbours_Å": {"Ge11": "Si27 2.45, Ge12 2.48, Ge23 2.51", "Ge12": "Si24 2.38, Si28 2.38, Ge11 2.48", "H159": "H160 0.75", "H160": "H159 0.75"}, "loewdin_charges_e": {"Ge11": -0.13, "Ge12": 0.19, "H159": 0.05, "H160": 0.04, "mean of all atoms": 0.04}, "gap_eV": {"r²SCAN+rVV10": 1.23, "HSE06-D3(BJ)": 1.66}, "dipole_e_Å": 0.21}, {"state": "the surface after the step", "is": "a minimum", "bonded_neighbours_Å": {"Ge11": "Si27 2.37, Ge23 2.41, Ge12 2.47", "Ge12": "Si28 2.46, Si24 2.46, Ge11 2.47"}, "loewdin_charges_e": {"Ge11": 0.2, "Ge12": -0.16, "mean of all atoms": 0.04}, "gap_eV": {"r²SCAN+rVV10": 1.22, "HSE06-D3(BJ)": 1.65}, "band_edges_from_the_vacuum_eV": {"r²SCAN+rVV10": {"highest_filled": -5.19, "lowest_empty": -3.97}, "HSE06-D3(BJ)": {"highest_filled": -5.39, "lowest_empty": -3.74}}, "dipole_e_Å": 0.18}, {"state": "the leaving gas", "is": "a molecule of H₂", "lengths_Å": {"H159–H160": 0.74}, "stiff_vibrations_per_cm": [4429], "bonded_neighbours_Å": {"H159": "H160 0.74", "H160": "H159 0.74"}, "loewdin_charges_e": {"H159": 0.04, "H160": 0.04, "mean of all atoms": 0.04}, "homo_lumo_gap_eV": {"r²SCAN+rVV10": 10.91, "HSE06-D3(BJ)": 11.49}}]}, "structures": {"about": "Positions in Å of the reacting groups and the atoms that hold them, with the vacuum along +z. The slab is periodic in its plane, so two bonded atoms may be printed a cell apart. The minima and saddles are r²SCAN+rVV10's.", "the path's start": "Ge11 8.41 7.75 15.23; Ge12 10.89 7.70 15.19; Ge23 7.79 5.77 13.96; Si24 11.42 5.74 13.93; Si27 7.83 9.65 13.92; Si28 11.44 9.64 13.91; H159 7.85 7.77 16.66; H160 11.48 7.71 16.60", "the saddle": "Ge11 8.21 7.75 15.52; Ge12 10.74 7.70 14.88; Ge23 7.80 5.84 14.00; Si24 11.43 5.65 13.90; Si27 7.85 9.58 13.96; Si28 11.45 9.73 13.87; H159 9.97 7.74 16.51; H160 11.01 7.73 16.58", "the path's end": "Ge11 8.15 7.76 15.61; Ge12 10.50 7.70 14.83; Ge23 7.79 5.86 14.01; Si24 11.43 5.70 13.92; Si27 7.84 9.56 13.97; Si28 11.45 9.67 13.89; H159 11.87 7.79 17.48; H160 12.50 7.79 17.08"}, "run_times": ["relaxations with the learned potential PET-MAD and D3(BJ) (160 atoms): 35 s on 8 vCPUs (AMD EPYC).", "search for the step's paths with the learned potential PET-MAD and D3(BJ) (160 atoms): 1,356 s on 16 vCPUs (AMD EPYC).", "r²SCAN+rVV10 relaxation in our DFT code, with the learned potential PET-MAD choosing the steps, 4 runs (158 to 160 atoms): 92 to 111 s each on 16 vCPUs (AMD EPYC, Intel Xeon).", "r²SCAN+rVV10 single point in our DFT code, with a search for lower electronic states, 8 runs (158 to 160 atoms): 147 to 446 s each on 16 vCPUs (AMD EPYC, Intel Xeon).", "r²SCAN+rVV10 search for saddles and their ends in our DFT code, with the learned potential PET-MAD choosing the steps (160 atoms): 3,722 s on 16 vCPUs (AMD EPYC).", "r²SCAN+rVV10 relaxation of a molecule in our DFT code, with the learned potential PET-MAD choosing the steps (2 atoms): 20 s on 8 vCPUs (Intel Xeon).", "r²SCAN+rVV10 single point of a molecule in our DFT code, with a search for lower electronic states (2 atoms): 22 s on 8 vCPUs (Intel Xeon).", "rev-vdW-DF2 single point of a molecule in our DFT code, with a search for lower electronic states (2 atoms): 11 s on 8 vCPUs (AMD EPYC).", "RPBE single point of a molecule in our DFT code, with a search for lower electronic states (2 atoms): 7 s on 8 vCPUs (Intel Xeon).", "HSE06-D3(BJ) single point of a molecule in our DFT code, with a search for lower electronic states (2 atoms): 10 s on 8 vCPUs (AMD EPYC).", "ωB97M-V single point of a molecule in our DFT code, with a search for lower electronic states (2 atoms): 27 s on 8 vCPUs (AMD EPYC).", "rev-vdW-DF2 single point in our DFT code, with a search for lower electronic states (160 atoms): 69 s on 16 vCPUs (AMD EPYC).", "RPBE single point in our DFT code, with a search for lower electronic states (160 atoms): 109 s on 16 vCPUs (AMD EPYC).", "HSE06-D3(BJ) single point in our DFT code, with a search for lower electronic states (160 atoms): 26 s on one H200.", "ωB97M-V single point in our DFT code, with a search for lower electronic states (160 atoms): 75 s on one H200.", "rev-vdW-DF2 single points on 3 structures in our DFT code, with a search for lower electronic states (160 atoms): 329 s on 16 vCPUs (AMD EPYC).", "RPBE single points on 3 structures in our DFT code, with a search for lower electronic states (160 atoms): 375 s on 16 vCPUs (AMD EPYC).", "HSE06-D3(BJ) single points on 3 structures in our DFT code, with a search for lower electronic states (160 atoms): 83 s on one H200.", "ωB97M-V single points on 3 structures in our DFT code, with a search for lower electronic states (160 atoms): 244 s on one H200.", "r²SCAN+rVV10 force constants by finite differences in our DFT code, 4 runs (158 to 160 atoms): 563 to 977 s each on 16 vCPUs (AMD EPYC).", "r²SCAN+rVV10 force constants by finite differences in our DFT code (2 atoms): 22 s on 8 vCPUs (AMD EPYC).", "single points of a molecule or a capped cluster in HSE06-D3(BJ), ωB97M-V, r²SCAN+rVV10, in a triple-zeta basis, in our DFT code, 5 runs (2 to 23 atoms): 7 to 66 s each on 8 vCPUs (Intel Xeon).", "CCSD(T) of a molecule or a capped cluster in a triple-zeta basis, with MP2 in a quadruple-zeta one, in our DFT code, 4 runs (21 to 23 atoms): 131 to 228 s each on 32 vCPUs (AMD EPYC, Intel Xeon).", "CCSD(T) of a molecule or a capped cluster in a triple-zeta basis, with MP2 in a quadruple-zeta one, in our DFT code (2 atoms): 6 s on 8 vCPUs (Intel Xeon)."]}